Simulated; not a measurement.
{"formula": "CaPtIn4", "space_group": "Cmcm", "property": "Bader charges", "method": {"name": "r²SCAN, with Bader's analysis of the density", "program": "our DFT code", "known_error": "In our tests on over 100 crystals, our DFT code's and VASP's mean charges of an element differed by 0.01 e in the median, and by about 0.3 e at most, in perchlorates, where our DFT code's match a calculation with all the electrons."}, "notes": ["Sites are numbered by element in the order of the structure's list, and are given only where an element's atoms differ by 0.05 e or more.", "A Bader charge is not an oxidation state: in a salt it's usually smaller, and in an alloy it also counts how the atoms share the space.", "Our own script averages the atoms' charges, and gives any maximum of the density on a bond between two like atoms of a non-metal or metalloid to those atoms.", "Electrons between the atoms, as in an electride, count as an atom's unless the density has a maximum there.", "The values leave out spin–orbit coupling."], "values": {"mean_charges_e": {"Ca": 1.39, "Pt": -1.52, "In": 0.03}, "charges_of_unlike_sites_e": {"In1": -0.32, "In2": -0.03, "In3": 0.24}, "mean_basin_volumes_Å3": {"Ca": 15.1, "Pt": 26.4, "In": 25.0}}, "structure": {"cell": {"a": 4.473, "b": 16.647, "c": 7.608}, "sites": [["Ca", "4c", 0, 0.3698, 0.25], ["Pt", "4c", 0, 0.7265, 0.25], ["In", "4a", 0, 0, 0], ["In", "4c", 0, 0.564, 0.25], ["In", "8f", 0, 0.1825, 0.0485]], "relaxed_in": "r²SCAN", "starting_structure": "a calculated one from the Alexandria database"}, "ground_state": {"method": "r²SCAN", "program": "our DFT code", "energy_above_hull_meV_per_atom": 7, "magnetic_order": "none"}, "repeats": [{"of": "Bader's analysis", "report": ["The program critic2 divided VASP's r²SCAN density of our DFT code's structure among the atoms by Bader's method.", "Bader charges, in e, as each element's mean: Ca +1.39, Pt −1.51 and In +0.03.", "Where an element's atoms differ, their charges by site are: In1 −0.32, In2 −0.03 and In3 +0.24."]}], "run_times": {"this_property": ["Our DFT code, r²SCAN single point with Bader charges (12 atoms, 360 k-points): 16 s on 16 vCPUs (AMD EPYC)."]}}